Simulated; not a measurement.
{"step": "CH3N* → CH3* + N*", "face": "Ti₅Si₃(0001)", "about": "Part of a network of reactions for the thermal atomic layer deposition of Ti5Si3 on itself. The slab was cut from the crystal at rev-vdW-DF2's lattice (a = 7.444, c = 5.105 Å), and is 7.7 Å thick, with its lowest 53% of atoms held and Si and Ti outermost. In rev-vdW-DF2 it had the lowest surface energy of 13 endings of 3 low-index faces that aren't polar, each in its smallest cell, at chemical potentials midway between those of the film's equilibria with its two neighbouring solids. It's a magnet in rev-vdW-DF2, with up to 0.3 μB on an atom, and the learned potentials that proposed its structures take no spin. In rev-vdW-DF2's tests of this slab with Cl, CO and an adatom, a finer k-mesh than the energies' moved an energy of adsorption by up to 0.005 eV (0.2%), and more held layers by 0.08 eV (3.8%), where the percentages are of those energies' mean size. The moments lie in the slab's held underside, and the calculated crystal has none. They vary by a few μB a cell with the method and the k-mesh, at little cost in energy. r²SCAN+rVV10 would make the clean slab a stronger magnet, and 10 meV an atom lower than without spin, but that state isn't used.", "method": "Plane-wave PAW DFT in our DFT code. rev-vdW-DF2 made the structures and vibrations, from starts that learned potentials proposed, and r²SCAN+rVV10, optB88-vdW and RPBE are single points on those structures. optB88-vdW is close kin to rev-vdW-DF2, so their agreement shows little, and RPBE has no dispersion, so it binds large fragments too weakly. A star marks what is adsorbed. Each fragment is alone in its cell on a clean face, where a film that grows is crowded and rough. Energies are electronic, with no zero-point energy unless they say so. The slab is Ti54Si36, with its lowest 48 atoms held, in a cell of 1.44 nm² by 25 Å, with a dipole correction. Its k-mesh is 2×2 shifted for structures and 3×3 shifted for energies, which are extrapolated from a Gaussian smearing of 0.2 eV. Each energy had a search for lower electronic states. rev-vdW-DF2's also tested for a magnet, and the other methods have spin only where it found one. Wavenumbers are with the slab held still, so by the reduced mass the stretch of a bond to one of its atoms is too low, by up to about half where that atom is much the lighter. Reactants and products are each at their lowest found, and apart, from runs that aren't among those timed here. Atoms count as bonded within 1.22 times the sum of their covalent radii plus 0.1 Å, and hollows of different stacking aren't told apart.", "search": "The learned potential PET-MAD began 18 scans and 40 guesses with the bonds half made, and refined the lowest, which it also tried at 24 other places. Another learned potential climbed from 32 copies of the lowest tops. DFT tried 3 of the lowest paths, and a lower one may exist. Moves between sites and conformers are taken to be faster than the step. One calculator jumped between all these structures, which is the likely cause of any warning on its trajectory's energy.", "known_errors": ["Against 15 barriers of small molecules on Ru, Rh, Ir and NiAl, derived from measurements (three are those of functionals that match molecular beams, one of them RPBE), the mean absolute error was 0.41 eV (46% of the mean size) in rev-vdW-DF2, 0.50 (55%) in r²SCAN+rVV10, 0.35 (39%) in optB88-vdW and 0.16 (18%) in RPBE. On average rev-vdW-DF2 put the 7 from the gas 0.56 eV (77%) too low, the 5 splittings on the surface 0.29 eV (31%) too low and the 3 recombinations 0.28 eV (22%) too high. In rev-vdW-DF2, 29 differences between them of over 0.2 eV (0.87 on average) were 58% off, and 86% had the right sign. So rev-vdW-DF2 missed our pass mark (0.2 eV and 25%, with differences under 50% off and 85% right in sign). RPBE met it. Trends between faces are barely tested. No measured case had a halogen, a precursor or a large ligand, or was on Mo or a silicide.", "A random 162 steps were searched again on PET-MAD alone, about three times as hard and from another seed. In rev-vdW-DF2 its top was over 0.1 eV lower (about 14% of a typical barrier) in 24, and that much higher in 11. Only 10 of the lower ones were converged saddles that lead to the products, and those were at most 0.5 eV lower.", "As a test of the program alone, VASP made r²SCAN+rVV10 single points on the same structures for 1099 steps of smaller fragments without spin. Its barriers differed from our DFT code's by a mean 0.004 eV (0.6% of their mean size), and by at most 0.03."], "outcome": "The top is a saddle that was converged on DFT's forces, with a negative curvature along its mode. DFT relaxations from its two sides gave the structures before and after it. Those could stop at 0.05 eV/Å, so either may be a shelf and no true minimum.", "top_above_the_reactants_eV": {"rev-vdW-DF2": 1.39, "r²SCAN+rVV10": 1.49, "optB88-vdW": 1.36, "RPBE": 1.38, "range": "0.13 eV, 9% of their mean size (0.13 eV without RPBE)"}, "reaction_energy_eV": {"rev-vdW-DF2": -2.9, "r²SCAN+rVV10": -2.99, "optB88-vdW": -2.91, "RPBE": -2.45, "range": "0.54 eV, 19% of their mean size (0.09 eV without RPBE)", "signs": "agree"}, "rates": {"about": "By transition-state theory, at kT/h over the highest in free energy of the top and the two sides, with no tunnelling, diffusion or count of equivalent paths. Where two fragments meet, a constant is per site, and is to be multiplied by both coverages. The adsorbate's atoms vibrate harmonically on a rigid slab, with imaginary modes and those under 50 cm⁻¹ raised to that, which understates the entropy of what is loosely bound.", "°C": [200, 300, 400], "forward": {"rev-vdW-DF2_zero_point_change_to_the_top_eV": -0.12, "rev-vdW-DF2_prefactor_over_the_top_at_300_°C_per_s": "2.5e+13", "log10_rate_constant_per_s": {"rev-vdW-DF2": [-0.2, 2.3, 4.0], "r²SCAN+rVV10": [-1.3, 1.4, 3.3], "optB88-vdW": [0.1, 2.5, 4.3], "RPBE": [-0.2, 2.3, 4.1], "range": [1.4, 1.1, 1.0], "range_without_RPBE": [1.4, 1.1, 1.0]}}, "backward": {"rev-vdW-DF2_zero_point_change_to_the_top_eV": -0.05, "rev-vdW-DF2_prefactor_over_the_top_at_300_°C_per_s": "7.7e+13", "log10_rate_constant_per_s": {"rev-vdW-DF2": [-31.4, -23.4, -17.8], "r²SCAN+rVV10": [-33.5, -25.1, -19.2], "optB88-vdW": [-31.2, -23.2, -17.6], "RPBE": [-26.5, -19.4, -14.3], "range": [7.0, 5.7, 4.9], "range_without_RPBE": [2.3, 1.9, 1.6]}}}, "in_rev-vdW-DF2": {"apart": {"CH3N*": "C to 1 Ti; H to 1 Ti; N to 3 Ti", "CH3*": "C to 3 Ti", "N*": "N to 6 Ti"}, "along_the_path": {"before": {"eV_against_the_top_on_the_structures_mesh": -1.39, "parting_C1–N5_Å": 1.45, "bonded": "C to 1 Ti; H to 1 Ti; N to 3 Ti"}, "top": {"eV_against_the_top_on_the_structures_mesh": 0.0, "parting_C1–N5_Å": 2.08, "bonded": "C to 1 Ti; N to 3 Ti"}, "after": {"eV_against_the_top_on_the_structures_mesh": -1.14, "parting_C1–N5_Å": 3.11, "bonded": "C to 1 Ti; N to 3 Ti"}}, "at_the_top": {"bonds_to_the_slab_Å": {"C1–Ti(s)": [2.3], "N5–Ti(s)": [1.93, 1.94, 1.95]}, "own_bonds_Å": {"C1–H2": 1.1, "C1–H3": 1.1, "C1–H4": 1.09}, "bader_charge_e": -1.37, "bader_charges_e": {"C1": -0.2, "H2": 0.03, "H3": 0.03, "H4": 0.06, "N5": -1.29}, "work_function_eV": {"clean": 4.54, "with_it": 4.4}, "d_band_centre_of_the_bonded_atoms_when_clean_eV": 0.95, "moment_of_the_cell_μB": {"clean": 2.07, "with_it": 1.71}, "largest_move_of_a_slab_atom_Å": 0.26, "wavenumbers_cm-1": "499i 126 149 233 260 368 398 520 663 1029 1326 1392 2902 3025 3117", "structure_Å": "C1 0.00 0.00 2.23; H2 -1.00 -0.47 2.27; H3 0.00 1.10 2.34; H4 0.69 -0.48 2.93; N5 1.27 -0.74 0.76; Ti(s) -0.27 0.15 -0.04; Ti(s) 1.22 -2.45 -0.13; Ti(s) 2.73 0.16 -0.14"}}, "doubts": ["Some of these results are doubtful; see the notes after them."], "notes_on_the_results": {"doubts": ["CH3N* has no spin in r²SCAN+rVV10, which would make the slab a stronger magnet. Its energy includes rev-vdW-DF2's change with spin less the clean slab's, of -0.02 eV.", "CH3N* had the program's warning on its electronic state: unconfirmed state.", "CH3* has no spin in r²SCAN+rVV10, which would make the slab a stronger magnet. Its energy includes rev-vdW-DF2's change with spin less the clean slab's, of -0.03 eV.", "CH3* had the program's warning on its electronic state: unconfirmed state.", "N* has no spin in r²SCAN+rVV10, which would make the slab a stronger magnet. Its energy includes rev-vdW-DF2's change with spin less the clean slab's, of -0.01 eV.", "N* had the program's warning on its electronic state: unconfirmed state.", "N* has an atom of N sunk below the slab's outer ones, and lies 1.59 eV in rev-vdW-DF2 under its lowest pose without that. Sites under a face weren't sought, so another face's or fragment's may have been missed.", "The top has no spin in r²SCAN+rVV10, which would make the slab a stronger magnet. Its energy includes rev-vdW-DF2's change with spin less the clean slab's, of -0.01 eV.", "The top had the program's warning on its electronic state: unconfirmed state."]}, "run_times": ["a search for a fragment's poses with the learned potential PET-MAD (95 atoms): 304 s on 16 vCPUs (Intel Xeon).", "a search for a step's saddles with the learned potential PET-MAD (95 atoms): 1,177 s on 16 vCPUs (Intel Xeon).", "rev-vdW-DF2 search for a saddle and its ends in our DFT code, with the learned potential PET-MAD choosing the steps, 2 runs (95 atoms): 2,296 to 2,678 s each on 16 vCPUs (Intel Xeon).", "rev-vdW-DF2 relaxation of a slab in our DFT code (90 atoms): 360 s on 16 vCPUs (AMD EPYC).", "rev-vdW-DF2 single point on a slab in our DFT code, with a search for lower electronic states, 5 runs (90 to 95 atoms): 38 to 9,352 s each on 16 vCPUs (AMD EPYC, Intel Xeon).", "r²SCAN+rVV10 single point on a slab in our DFT code, with a search for lower electronic states, 2 runs (90 to 95 atoms): 202 to 334 s each on 16 vCPUs (AMD EPYC, Intel Xeon).", "optB88-vdW single point on a slab in our DFT code, with a search for lower electronic states, 2 runs (90 to 95 atoms): 889 to 1,052 s each on 16 vCPUs (AMD EPYC, Intel Xeon).", "RPBE single point on a slab in our DFT code, with a search for lower electronic states, 2 runs (90 to 95 atoms): 1,098 to 1,175 s each on 16 vCPUs (AMD EPYC).", "searches for saddles and their ends with a learned potential, and not DFT (95 atoms): 28 s on one shared H100.", "rev-vdW-DF2 force constants of an adsorbate by finite differences in our DFT code (95 atoms): 3,491 s on 16 vCPUs (Intel Xeon)."]}